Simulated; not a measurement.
{"formula": "CaYB12", "space_group": "P4/mmm", "property": "optical response and colour of a metal", "method": {"name": "r²SCAN", "program": "dft", "known_error": "In our tests on 21 metals, its reflectance near 633 nm missed the measured one by 4 percentage points in the median, but by 19 to 28 in copper, TiN and AuAl₂, and in an earlier test by 38 in VN."}, "notes": ["The spectrum is that of independent particles, without local fields or spin–orbit coupling. The free electrons' damping isn't calculated, but taken as 0.1 eV. The transitions between bands are smeared by 0.1 eV, and their lifetimes, which would smooth peaks and dips, are left out.", "A reflectance is a flat surface's at normal incidence, and the colour is that of its mirror reflection in daylight. They and ε are means over polarisations. The film is free-standing and has that mean ε, and the sunlight is AM1.5G. The sphere is far smaller than the wavelength, and a value for a range is a mean over photon energy. The dip is the lowest clear local minimum from 390 to 750 nm, and its place is only rough.", "The lowest plasmon is taken as the first energy at which ε₁ rises through zero with an ε₂ under 2, or under 5 if that zero is sharp. The strongest peak of energy loss can lie far higher."], "structure": {"cell": {"a": 4.108, "c": 8.226}, "sites": [["Ca", "1a", 0, 0, 0], ["Y", "1b", 0, 0, 0.5], ["B", "2h", 0.5, 0.5, 0.101], ["B", "2h", 0.5, 0.5, 0.4007], ["B", "8t", 0.2002, 0.5, 0.2513]], "relaxed_in": "r²SCAN", "starting_structure": "a calculated one, made by putting other elements into a structure from the Materials Project or the Crystallography Open Database and relaxing it with the learned potential PET-OMat"}, "values": {"unscreened_plasma_energy_of_free_electrons_eV": 3.95, "least_unscreened_plasma_energy_over_polarisations_eV": 3.29, "polarisation_of_plasmon_and_onset": "across c", "lowest_plasmon_eV": 1.53, "interband_onset_eV": null, "width_of_clear_window_above_plasmon_eV": 0.91, "reflectance_percent": {"450 nm": 29, "550 nm": 20, "633 nm": 13, "650 nm": 12}, "permittivity_at_633_nm": {"ε1": 4.3, "ε2": 0.95}, "dip_in_reflectance": {"wavelength_nm": 730, "reflectance_percent": 8}, "interband_ε2": {"0.5 eV": 8.5, "0.75 eV": 7.6, "1 eV": 8.4, "1.25 eV": 2.8, "1.5 eV": 1.4, "2 eV": 0.73, "3 eV": 5.5, "5 eV": 9.0}, "colour_CIELAB": {"L*": 52, "a*": -5, "b*": -15, "C*": 16}, "sunlight_absorbed_by_an_opaque_piece_percent": 59, "daylight_through_a_10_nm_film_percent": 81, "width_of_hyperbolic_range_eV": 0.07, "absorption_of_a_small_sphere_in_water_um2_per_um3": {"400 to 700 nm": 4.1, "700 to 1350 nm": 21}, "mean_interband_ε2_from_800_to_2500_nm": 5.6}, "ground_state": {"method": "r²SCAN", "program": "dft", "energy_above_hull_meV_per_atom": 0, "magnetic_order": "none"}, "notes_on_the_results": {"notes": ["The free electrons' plasma energy is 3.95 eV (4.2 across c and 3.3 along c). The plasmon is given for light polarised across c, where the crystal conducts best. With the transitions between bands, the lowest plasmon lies at 1.53 eV, where that polarisation's ε₁ rises through zero and ε₂, with the free electrons' part, is 0.80. By axis, the lowest plasmons are: 1.53 eV across c and none under 8 eV (a zero at 0.62 eV is too damped) along c.", "Up to 8 eV, the mean ε₂ of the transitions between bands has local peaks of 13 at 0.9 eV and 10 at 3.7 eV. For light polarised across c, the ε₂ of the transitions between bands is already over 1 at 0.3 eV, the lowest energy that is looked at, so no onset is given. But it falls under 1 higher up. Counting only energies below 5 eV, it stays there longest from 0.98 eV, and that stretch ends at 2.43 eV. It stays under 1 from the plasmon up to 2.43 eV, which is a clear window of 0.91 eV.", "Between 0.5 and 5 eV, a small sphere of it in water absorbs with its most prominent peak at 1.32 eV, where its cross-section for each volume is 87 μm² per μm³ and ε is −3.4 + 1.2i for the polarisation that absorbs most. The sphere's plasmon needs ε₁ near −3.5 and a small ε₂.", "From 0.66 eV to 0.73 eV the crystal is hyperbolic: ε₁ is negative for one polarisation and positive for another, and in both larger in size than ε₂. The loss matters least at 0.68 eV, where ε is −38 + 9.3i across c and 11 + 8.3i along c. Its lower end is set by the positive ε₁, and just beyond it ε is 5.5 + 6.4i along c. Its upper end is set by the positive ε₁, and just beyond it ε is 18 + 18i along c."]}, "run_times": {"this_property": ["r²SCAN single point with independent-particle optics (14 atoms, 432 k-points, 88 bands, k·p interpolation between the k-points): 47 s on 4 vCPUs (AMD EPYC)."]}}